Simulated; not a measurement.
{"series": "Si3H8* + I* → SiH3SiH2SiH2* + HI* on Mo₃Si(110)", "what_changes": "the layer that covers the face", "about": "These values are gathered from the members' own records, and the series may have further members that aren't given here. A pair of members is compared in the methods that have both. The methods disagree on it if two put it in opposite orders, each by more than any stated margin, and it's otherwise too close to tell if one is within that margin. Signs are counted likewise. A percentage is null where the mean size is within the margin. Agreement between methods doesn't show that they're right.", "quantities": [{"quantity": "the top above the reactants, in eV", "methods_and_checks": ["Plane-wave PAW DFT. rev-vdW-DF2 made the structures and vibrations, from starts that learned potentials proposed, and r²SCAN+rVV10, optB88-vdW and RPBE are single points on those structures. optB88-vdW is close kin to rev-vdW-DF2, so their agreement shows little. RPBE has no dispersion, so it binds large fragments too weakly, to the slab and to each other. A star marks what is adsorbed. Energies are electronic, with no zero-point energy unless they say so. PET-MAD ran with D3 dispersion. A covered cell keeps its whole layer, and no barrier to getting through that is counted. Against 15 barriers of small molecules on Ru, Rh, Ir and NiAl, derived from measurements (three are those of functionals that match molecular beams, one of them RPBE), the mean absolute error was 0.41 eV (46% of the mean size) in rev-vdW-DF2, 0.50 (55%) in r²SCAN+rVV10, 0.35 (39%) in optB88-vdW and 0.16 (18%) in RPBE. On average rev-vdW-DF2 put the 7 from the gas 0.56 eV (77%) too low, the 5 splittings on the surface 0.29 eV (31%) too low and the 3 recombinations 0.28 eV (22%) too high. In rev-vdW-DF2, 29 differences between them of over 0.2 eV (0.87 on average) were 58% off, and 86% had the right sign. So rev-vdW-DF2 missed our pass mark (0.2 eV and 25%, with differences under 50% off and 85% right in sign). RPBE met it. Trends between faces are barely tested. No measured case had a halogen, a precursor or a large ligand, or was on Mo or a silicide. That check is of clean faces. Among spectators only two values were checked, water's binding among O on Ru and CO's barrier to burning among O on Rh (with 0.44 of a layer, against the measured 0.5), and the mean absolute error was 0.18 eV (20% of the mean size) in rev-vdW-DF2, 0.33 (37%) in r²SCAN+rVV10, 0.18 (21%) in optB88-vdW and 0.27 (30%) in RPBE. These are too few for a pass."], "members": [{"member": "none", "rev-vdW-DF2": 1.16, "r²SCAN+rVV10": 1.19, "optB88-vdW": 1.22, "RPBE": 1.27}, {"member": "I*, 8 in the cell, or 5.9 a nm²", "note": "Its own record lists doubts. ", "rev-vdW-DF2": 1.92, "r²SCAN+rVV10": 2.08, "optB88-vdW": 2.0, "RPBE": 2.65}], "agreement": {"margin": 0.05, "all methods but RPBE": {"on_each_member's_sign": {"agree": 2, "disagree": 0}, "on_each_pair's_order": {"agree": 1, "disagree": 0}}, "all methods": {"on_each_member's_sign": {"agree": 2, "disagree": 0}, "on_each_pair's_order": {"agree": 1, "disagree": 0}}, "r²SCAN+rVV10 against rev-vdW-DF2": {"on_each_member's_sign": {"agree": 2, "disagree": 0}, "on_each_pair's_order": {"agree": 1, "disagree": 0}, "mean_difference": 0.095, "mean_absolute_difference_as_percent_of_the_mean_size": 6.2, "mean_absolute_difference_in_changes_between_members_as_percent_of_their_mean_size": 17.1}, "optB88-vdW against rev-vdW-DF2": {"on_each_member's_sign": {"agree": 2, "disagree": 0}, "on_each_pair's_order": {"agree": 1, "disagree": 0}, "mean_difference": 0.07, "mean_absolute_difference_as_percent_of_the_mean_size": 4.5, "mean_absolute_difference_in_changes_between_members_as_percent_of_their_mean_size": 2.6}, "RPBE against rev-vdW-DF2": {"on_each_member's_sign": {"agree": 2, "disagree": 0}, "on_each_pair's_order": {"agree": 1, "disagree": 0}, "mean_difference": 0.42, "mean_absolute_difference_as_percent_of_the_mean_size": 27.3, "mean_absolute_difference_in_changes_between_members_as_percent_of_their_mean_size": 81.6}}}]}